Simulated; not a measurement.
{"formula": "SiSe2", "space_group": "P-4m2", "property": "effective masses", "method": {"name": "r²SCAN+rVV10 without spin–orbit coupling or phonons, as the bare bands' conductivity masses, averaged over each edge's carriers at 300 K", "program": "The DFT code and BoltzTraP2 26.3.1", "known_error": "In our tests against HSE06 with spin–orbit coupling, r²SCAN's mean masses were 8% off for the electrons of 12 semiconductors and 13% off for the holes of nine, which were mostly too light."}, "notes": ["A carrier's mass is the harmonic mean over directions.", "The distance to the next band is the least at one k-point, among the states within 0.1 eV of the edge.", "Values are capped at 50 mₑ. A heavier mass is only rough, and the interpolation's noise can make it far too light.", "The remaining notes are on the crystal's structure and ground state.", "The gap in r²SCAN+rVV10 is typically 20 to 30% too narrow, by our tests."], "structure": {"cell": {"a": 3.557, "c": 5.87}, "sites": [["Si", "1a", 0, 0, 0], ["Se", "2g", 0, 0.5, 0.2483]], "relaxed_in": "r²SCAN+rVV10", "starting_structure": "a calculated one from the Alexandria database"}, "values": {"electron_mass_mₑ": 0.81, "electron_masses_by_direction_mₑ": {"in the ab plane": 1.4, "along c": 0.43}, "electron_density_of_states_mass_mₑ": 1.4, "effective_density_of_conduction_states_at_300_K_per_cm3": 4.2e+19, "conduction_bottom_at": "M", "distance_to_the_next_conduction_band_eV": 0.04, "hole_mass_mₑ": 0.79, "hole_masses_by_direction_mₑ": {"in the ab plane": 0.53, "along c": "over 50"}, "hole_density_of_states_mass_mₑ": 4.0, "effective_density_of_valence_states_at_300_K_per_cm3": 2e+20, "valence_top_at": "R", "distance_to_the_next_valence_band_eV": 1.61}, "ground_state": {"method": "r²SCAN+rVV10", "program": "dft", "energy_above_hull_meV_per_atom": 62, "magnetic_order": "none"}, "notes_on_the_results": {"notes": ["Holes, whose edge lies at R: 0.53 mₑ in the ab plane and 210 along c, with a harmonic mean of 0.79. Their density-of-states mass, with all bands and valleys, is 3.99 mₑ. At the edge's own wavevector, the next band lies 1.70 eV lower. Among the states within 0.1 eV of the edge, that vertical distance falls to about 1.61 eV.", "The remaining notes are on the crystal's structure and ground state.", "The crystal's relaxation began in space group P1 with 3 atoms in the primitive cell, and ended within 0.03 Å of the higher symmetry of space group P-4m2.", "The crystal lies 62 meV per atom above another structure of this formula, one built by analogy with a form of SiS₂, in space group P2_1/c.", "Another structure of this formula, a measured one (COD 2107125) in space group Ibam, whose strongest bonds, judged by their lengths, form chains, lies 47 meV per atom below the crystal."]}, "run_times": {"this_property": ["r²SCAN+rVV10 single point with band energies, 6 runs (3 atoms, 128 k-points): from 5 s (bands at 1 k-point) to 13 s (bands at 290 k-points) on 4 vCPUs (AMD EPYC), summing to 56 s.", "BoltzTraP2, band interpolation and Boltzmann transport (3 atoms, 4 bands, 636 irreducible k-points): 8 s on 4 vCPUs (Intel Xeon).", "Together these used 4.3 vCPU-minutes."]}}